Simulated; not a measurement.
{"property": "adsorption energy", "adsorbate": "NO", "adsorbate_name": "nitric oxide", "adsorbate_formula": "NO", "surface": "bare Al(111)", "series": ["Adsorption of light diatomic gases on bare Al(111), changing the molecule", "Adsorption of NO on the close-packed faces of bare metals, changing the metal"], "definition": "The energy of the slab with one adsorbate, less those of the relaxed clean slab and the free adsorbate, so that a negative one means binding. It has no zero-point, thermal or spin–orbit term.", "method": "Plane-wave PAW DFT, with a dipole correction and Gaussian smearing of 0.2 eV, extrapolated to none. r²SCAN+rVV10 relaxed the slabs at a cutoff of 570 eV with a shifted 2×2 mesh, and their energies are single points with a Γ-centred 3×3 mesh. rev-vdW-DF2, vdW-DF2 and RPBE each relaxed the lowest structure and its references again, with no search of its own (so a looser form may be lower in it) and with the slab scaled to its own lattice, at 510 eV (570 for vdW-DF2). The free adsorbate is in a box, at Γ with 0.01 eV of smearing. The DFT code's cutoffs are the middle of a smooth edge, and its single points have its search for lower electronic states. The slab's runs have no spin, and that with the adsorbate was tested for a magnetic state.", "slab": "The slab was cut from the bulk crystal, with 4 atomic layers. The lowest 2 are held at the bulk's places. Its cell has 64 Al, and one adsorbate on one side, which is 0.91 per nm².", "search": "The learned potential PET-MAD with D3 and another learned potential proposed poses from 208 starts and 24 further moves. DFT took a few steps in 11 trials, and went on to relax 3. The search was for the whole molecule, and didn't look for its reactions, whose products may lie much lower. Starts were put in contact, so a barrier may lie between the gas and a structure here.", "known_errors": "Against 21 measured energies of atoms, CH₃, CO and NO on late transition metals, most at a higher coverage than ours, r²SCAN+rVV10 failed our check. It missed them by 0.55 eV on average (23% of their mean), always binding too strongly, and changes between like cases by 0.14 eV (38%). The other methods' errors in the energies were 20% in rev-vdW-DF2, 8% in vdW-DF2 and 8% in RPBE. For CO and NO alone r²SCAN+rVV10's error was 51%, and it put CO on another site on 4 of 5 metals where it is measured on top. Against the RPA on its own structures, on Cu, Ru, Mo and TiN, r²SCAN+rVV10 bound molecules more strongly by 0.42 eV on average (44%, in 38 cases), and atoms and radicals by 0.45 eV (12%, in 17). rev-vdW-DF2 did so by 21% and 13%. In 70 random cases, two searches that were at least as thorough as this one differed by over 0.05 eV in five (by up to 1.2 eV, or about 50%), and in a sixth only one of them found a minimum with the molecule whole. So a lower structure is missed in a few per cent or more. In 25 cases, 1.3 to 2 times the area moved the energy by 0.02 eV on average (1%), and 0.19 at most. On ten metallic faces two more held layers moved CO's and O's energies by 0.06 eV on average (2%), and by 0.13 at most.", "adsorption_energy_eV": {"r²SCAN+rVV10": -2.9, "rev-vdW-DF2": -2.95, "vdW-DF2": null, "RPBE": -2.21}, "why_null": {"vdW-DF2": "It didn't keep this form in that functional. It is split into N (bonded to the surface's Al) and O (bonded to the surface's Al). Within the adsorbate 1 N–O bond opened. Within the slab 2 Al–Al bonds opened."}, "agreement": "The 3 functionals agree on the sign. They span 0.74 eV, or 26% of r²SCAN+rVV10's value.", "lower_product_from_another_start": {"about": "So in r²SCAN+rVV10 the whole adsorbate is at best metastable. The barrier to this wasn't calculated and may be high, and other products may lie lower.", "binding": "It is split into N (bonded to the surface's Al) and O (bonded to the surface's Al). Within the adsorbate 1 N–O bond opened.", "energy_from_the_same_zero_eV": {"r²SCAN+rVV10": -7.28, "rev-vdW-DF2": -7.11, "vdW-DF2": -7.36, "RPBE": -6.1}}, "log10_of_the_desorption_rate_per_s": {"about": "Only an estimate, which takes the binding energy for the barrier. Its prefactor of 1e15 per second is assumed, and could be off by two or three powers of ten. Each 0.1 eV of error in the energy is about another, and r²SCAN+rVV10 mostly binds too strongly, so the true rate is probably higher, and may lie outside the range. A reaction may come first.", "150 °C": {"r²SCAN+rVV10": -20, "range_over_the_functionals": [-20, -11]}, "300 °C": {"r²SCAN+rVV10": -11, "range_over_the_functionals": [-11, -4]}}, "in_r²SCAN+rVV10": {"geometry": {"about": "A bond here is a distance within 0.4 Å of the sum of two covalent radii, or 0.3 Å with H.", "binding": "Its O is bonded to 1 Al of the surface; its N is bonded to 3 Al of the surface.", "bonds_to_the_surface": {"adsorbate O to surface Al": {"ang": [1.77], "bond_index_ICOBI": [0.55]}, "adsorbate N to surface Al": {"ang": [1.86, 1.86, 2.07], "bond_index_ICOBI": [0.67, 0.67, 0.27]}}, "height_of_its_lowest_N_over_the_outermost_Al_ang": 0.94, "its_most_changed_bonds_free_and_adsorbed_ang": {"N–O": [[1.146, 1.461]]}, "largest_move_in_the_slab_but_for_H_ang": {"Al": 0.16}, "shortest_distance_to_its_periodic_images_ang": 10.3}, "parts_of_the_energy_eV": {"straining_the_slab": 0.18, "straining_the_adsorbate": 2.57, "joining_the_two_in_those_shapes": -5.65}, "rVV10's_term_within_the_whole_eV": -0.12, "bader_charges_e": {"warning": "Some basins in these runs were ill defined or lay off the nuclei, so these charges are less sure than usual.", "net_on_the_adsorbate's_atoms": -2.42, "at_its_closest_bonds_before_and_after": {"adsorbate O": [-0.45, -0.9], "adsorbate N": [0.45, -1.51], "surface Al": [0.01, 1.13]}}, "dipole_of_the_free_adsorbate_debye": 0.18, "work_function_clean_and_covered_eV": [4.17, 4.5], "moments_muB": {"free_adsorbate": 1.0, "clean_slab": 0.0, "slab_with_the_adsorbate": 0.0, "of_which_on_the_adsorbate_by_hirshfeld": 0.0}, "vibrations": {"about": "Harmonic and unscaled. The slab is fixed but for atoms bonded to the adsorbate (unless 6.5 or more times as heavy as their partner), so some modes are partly the slab's. The zero-point change is with all of it fixed. The adsorbed list has only modes with over 12% of their kinetic energy on the adsorbate. Modes against the surface are rough, and those under 100 cm⁻¹ aren't listed.", "free_per_cm": [1957], "adsorbed_per_cm": [876, 693, 659, 491, 277, 276, 215, 165, 147, 125, 120], "change_of_zero_point_energy_on_adsorption_eV": 0.05}, "other_relaxed_structures": [{"binding": "Its O is bonded to 1 Al of the surface; its N is bonded to 3 Al of the surface.", "closest_bonds": ["adsorbate O to surface Al, 1.77 Å", "adsorbate N to surface Al, 1.86 Å"], "energy_from_the_same_zero_eV": -2.56}], "structure": {"about": "In Å, from the slab's nearest atom, with z along the outward normal.", "cell_ang": [[11.281, 0.0, 0.0], [-5.641, 9.77, 0.0], [0.0, 0.0, 24.0]], "adsorbate": ["N 1.66 -0.96 0.78", "O 0.63 -0.36 1.62"], "nearest_atoms_of_the_slab": ["Al 0.00 0.00 0.00", "Al 1.47 -2.61 -0.08", "Al 3.00 0.03 -0.07", "Al 4.35 -2.51 -0.21", "Al -1.38 -2.50 -0.24", "Al 1.48 2.44 -0.24", "Al 2.89 -1.67 -2.46", "Al 1.46 0.76 -2.46", "Al 0.07 -1.65 -2.46", "Al -2.79 -0.03 -0.20", "Al -1.36 2.43 -0.20"]}}, "as_the_other_functionals_relaxed_it": {"rev-vdW-DF2": {"lattice_longer_by_percent": 1.3, "bond_from_its_O_to_Al_ang": 1.79}, "RPBE": {"lattice_longer_by_percent": 1.9, "bond_from_its_O_to_Al_ang": 1.8}}, "orbital_levels_from_the_vacuum_eV": {"about": "An empty level within 1.2 eV of the vacuum is left out.", "r²SCAN+rVV10": {"free_adsorbate": {"highest_filled": -4.91, "lowest_empty": -3.91}}}, "runs_below": "They are those on the slab with its adsorbate, and any that ran out of memory. The references' had like inputs, and are left out with their warnings. The first steps were stopped after six on purpose, which the DFT code can call a failure.", "run_times": ["relaxations with a learned potential, and not DFT (66 atoms): 21 s on one shared H100.", "search for poses with the learned potential PET-MAD-S 1.6.0 and D3 (66 atoms): 375 s on 16 vCPUs (AMD EPYC).", "r²SCAN+rVV10 first steps from several poses in the DFT code, 4 runs (66 atoms): 85 to 615 s each on 8 vCPUs (AMD EPYC, Intel Xeon).", "r²SCAN+rVV10 relaxation (66 atoms): 162 s on 8 vCPUs (Intel Xeon).", "r²SCAN+rVV10 forces at displaced structures, for vibrations, in the DFT code (66 atoms): 1,081 s on 8 vCPUs (Intel Xeon).", "r²SCAN+rVV10 single point, 3 runs (66 atoms): 77 to 644 s each on 8 vCPUs (Intel Xeon).", "rev-vdW-DF2 relaxation, 2 runs (66 atoms): 46 to 138 s each on 8 vCPUs (AMD EPYC, Intel Xeon).", "rev-vdW-DF2 single point, 2 runs (66 atoms): 26 to 69 s each on 8 vCPUs (AMD EPYC, Intel Xeon).", "vdW-DF2 relaxation, 2 runs (66 atoms): 179 to 239 s each on 8 vCPUs (Intel Xeon).", "vdW-DF2 single point, 2 runs (66 atoms): 38 to 47 s each on 8 vCPUs (AMD EPYC).", "RPBE relaxation, 2 runs (66 atoms): 33 to 40 s each on 8 vCPUs (AMD EPYC, Intel Xeon).", "RPBE single point, 2 runs (66 atoms): 30 to 43 s each on 8 vCPUs (AMD EPYC, Intel Xeon)."]}